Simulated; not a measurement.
{"formula": "YbCoGeH", "space_group": "P4/nmm", "property": "magnetic ground state among collinear orders", "method": {"name": "r²SCAN", "program": "dft", "known_error": "On compounds of Ce, Yb and the actinides in our tests, it told rightly whether a magnet has a net moment or is an antiferromagnet in 29 of 41, and gave moments to 30 of 43 that have no magnetic order. Its competing phases and elements may have used any of our builds. Put on one zero, their energies agreed within 0.13 meV per atom in nine of ten, but about one magnetic run in fifty ended in another state."}, "notes": ["The moments are spins alone, and a site's is that within a sphere whose radius is about 0.4 of its atom's shortest bond.", "The values with spin–orbit coupling rest on a further run, with no atom moved and the spins started along c. All the others leave it out.", "r²SCAN binds trivalent Yb too weakly, by about 0.6 eV for each Yb atom beyond its usual error, and divalent YbCl₂ by 0.4, in our tests against measurement. It also puts Yb's filled 4f levels too high, which narrows the gap of a compound of divalent Yb or closes it."], "caution": "Some of these results are doubtful; see the notes after them.", "structure": {"origin_choice": 2, "cell": {"a": 3.85, "c": 7.466}, "sites": [["Yb", "2c", 0.25, 0.25, 0.3448], ["Co", "2a", 0.75, 0.25, 0], ["Ge", "2c", 0.25, 0.25, 0.8299], ["H", "2b", 0.75, 0.25, 0.5]], "relaxed_in": "r²SCAN", "starting_structure": "a guess, made by putting other elements into another crystal's structure, and relaxing or resizing it with learned potentials"}, "values": {"magnetic_order": "ferromagnetic", "kind_of_order_is_decided_in_this_method": false, "net_moment_μB_per_formula_unit": 0.31, "magnetisation_T": 0.066, "site_moments_μB": {"Yb": 0.31}, "spin_polarisation_at_fermi_level_percent": -78, "with_spin_orbit": {"sizes_of_spin_moments_μB": {"Yb": 0.18}, "net_spin_moment_μB_per_formula_unit": 0.17}, "without_it_on_the_same_k_points": {"sizes_of_spin_moments_μB": {"Yb": 0.3}, "net_spin_moment_μB_per_formula_unit": 0.29}, "list_of_orders": [{"order": "parallel spins", "energy_meV_per_magnetic_atom": 0}, {"order": "spins opposed in half of the Yb–Yb pairs at 3.58 Å, all at 3.85 Å and half at 5.82 Å", "energy_meV_per_magnetic_atom": 2.1}, {"order": "spins opposed in half of the Yb–Yb pairs at 3.58 Å, half at 3.85 Å and half at 5.82 Å", "energy_meV_per_magnetic_atom": 2.3}, {"order": "spins opposed in all of the Yb–Yb pairs at 3.58 Å, none at 3.85 Å and none at 5.82 Å", "energy_meV_per_magnetic_atom": 3.3}]}, "ground_state": {"method": "r²SCAN", "program": "dft", "energy_above_hull_meV_per_atom": 0}, "notes_on_the_results": {"notes": ["By their coarse meshes of k-points, the list's energies can be several meV off.", "The polarisation is averaged over about 0.1 eV, and is negative since it favours the minority spin.", "The magnetic order is undecided, since the lowest states are too close to rank with confidence. One of them has opposed spins and no net moment, and the values are for another. DFT often gives a metal weak moments that the real one lacks, so this one's may not be real.", "This is the lowest state found from nine collinear starts. The list's distances and energies, per Yb, are from rougher runs with fewer k-points, on the structure relaxed from parallel spins. With the full k-points, and relaxed only where that promised a gain, the best other state lies 1.8 meV per Yb higher. The list leaves out further states, from +4.9 up.", "Spin–orbit coupling takes the ground state's density of states at the Fermi level from 1.07 to 1.64 per eV per atom. So large a change may come from a sharp peak, and is then unreliable."]}}